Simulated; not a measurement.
{"formula": "Ba5Ge2Si", "space_group": "I4/mcm", "property": "electric field gradients and quadrupole couplings", "method": {"name": "r²SCAN", "program": "dft", "known_error": "In our tests on 74 crystals, 83 quadrupole couplings of various elements lay typically 10% from the measured ones, and within 25% four times in five, though small ones can be far off."}, "notes": ["The gradients are for atoms at rest. Vzz is the tensor's principal value of largest size. A coupling is the size of eQVzz/h, for the isotope's tabulated quadrupole moment Q (Stone, IAEA, INDC(NDS)-0833, 2021). A site's number counts its element's sites in the structure's order."], "caution": "Some of these results are doubtful; see the notes after them.", "structure": {"cell": {"a": 8.578, "c": 16.509}, "sites": [["Ba", "4c", 0, 0, 0], ["Ba", "16l", 0.1827, 0.6827, 0.1417], ["Ge", "8h", 0.3934, 0.8934, 0], ["Si", "4a", 0, 0, 0.25]], "relaxed_in": "r²SCAN", "starting_structure": "a calculated one from the Alexandria database"}, "values": {"sites": {"Ba1": {"Vzz_1e21_V_per_m2": 12.8, "asymmetry": 0.0, "Vzz_axis": "along c", "isotope": "137Ba", "quadrupole_coupling_size_MHz": 73.0, "highest_NQR_line_MHz": 36.5}, "Ba2": {"Vzz_1e21_V_per_m2": 8.06, "asymmetry": 0.32, "Vzz_axis": "towards a neighbouring Ge", "isotope": "137Ba", "quadrupole_coupling_size_MHz": 46.0, "highest_NQR_line_MHz": 23.4}, "Ge": {"Vzz_1e21_V_per_m2": 8.98, "asymmetry": 0.12, "isotope": "73Ge", "quadrupole_coupling_size_MHz": 42.5, "highest_NQR_line_MHz": 7.08}, "Si": {"Vzz_1e21_V_per_m2": 0.52, "asymmetry": 0.0}}}, "ground_state": {"method": "r²SCAN", "program": "dft", "energy_above_hull_meV_per_atom": 50, "magnetic_order": "none"}, "notes_on_the_results": {"notes": ["At Ge and Si, a coarser mesh of k-points may change the gradient by up to a quarter, or by 0.04 × 10²¹ V/m² where it is small."]}, "run_times": {"this_property": ["r²SCAN single point with electric field gradients (16 atoms, 392 k-points): 19 s on 16 vCPUs (AMD EPYC).", "r²SCAN single point with electric field gradients (16 atoms, 147 k-points): 29 s on 4 vCPUs (AMD EPYC).", "Together these used 7.0 vCPU-minutes."]}}